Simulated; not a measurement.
{"formula": "CsI", "space_group": "Pm-3m", "property": "the cohesive energy, and the share of it that comes from correlation", "method": {"name": "AFQMC on cohesion, starting from the crystal as relaxed in r²SCAN+rVV10", "program": "Our DFT code; VASP 6.6.1", "as_run": ["Our DFT code calculated the energy by auxiliary-field quantum Monte Carlo (AFQMC) for the structure that r²SCAN+rVV10 relaxed, in a supercell of 4 atoms at one k-point, with a basis made from PBEsol's orbitals. VASP carried it to the infinite crystal by the random-phase approximation (RPA) on Hartree–Fock orbitals."], "by_quantity": ["cohesive energy: AFQMC"], "in_general": "Auxiliary-field quantum Monte Carlo (AFQMC), without a constraint, in a supercell of up to 168 electrons, carried to the infinite crystal by Hartree–Fock and the random-phase approximation (RPA). It leaves out vibrations and spin–orbit coupling. Our DFT code does the random walk, with harder atomic datasets than a ground state's, at their own cutoff. VASP gives Hartree–Fock and the RPA. Our own scripts choose the supercells, extrapolate in the basis and the k-mesh, and add the parts.", "caveats": ["The error is judged from tests against measurements, the walk's noise and the supercell's shape."]}, "notes": ["Our DFT code calculated the energy by auxiliary-field quantum Monte Carlo (AFQMC) for the structure that r²SCAN+rVV10 relaxed, in a supercell of 4 atoms at one k-point, with a basis made from PBEsol's orbitals. VASP carried it to the infinite crystal by the random-phase approximation (RPA) on Hartree–Fock orbitals.", "All of these leave out spin–orbit coupling, which lowers a free atom of I. That would make a measured cohesive energy lower by up to 0.15 eV per atom, which the error doesn't include.", "The error is judged from tests against measurements, the walk's noise and the supercell's shape. Much of it cancels between two forms of one formula, whose corrections have differed by about 0.02 eV per atom in our runs. The walk had 104 orbitals, and was carried to a complete basis by walking with more for each electron in a cell of 2 atoms."], "caution": "Some of these results are doubtful; see the notes after them.", "structure": {"cell": {"a": 4.537}, "sites": [["Cs", "1a", 0, 0, 0], ["I", "1b", 0.5, 0.5, 0.5]], "relaxed_in": "r²SCAN+rVV10", "starting_structure": "a measured one from the Crystallography Open Database"}, "values": {"cohesive_energy_by_AFQMC_in_eV_per_atom": 2.89, "correction_by_AFQMC_to_the_cohesive_energy_in_eV_per_atom": -0.03, "share_of_the_cohesive_energy_that_comes_from_correlation_in_%": 31}, "notes_on_the_results": {"notes": ["Cohesive energy by AFQMC: 2.89 ± 0.07 eV per atom, from free atoms that are calculated in the same way, without zero-point motion.", "r²SCAN+rVV10 itself gives 2.92 eV per atom, so the correction by AFQMC is −0.03 ± 0.07.", "That correction is no more than its error, so it doesn't settle whether the two methods disagree.", "On the same structure, Hartree–Fock gives 1.99 eV per atom, and with the RPA's correlation on its orbitals it gives 2.72. The walk adds 0.17 to that, since the RPA overstates the free atoms' correlation more than the crystal's. So correlation gives 31 ± 1% of the cohesive energy."], "on_the_method": {"uncertainty_of_the_calculation": {"cohesive energy": "0.07 eV per atom"}}}, "run_times": {"this_calculation": ["Our DFT code, PBEsol ground state (2 atoms, 3×3×3 k-mesh): 1 s on 4 vCPUs (Intel Xeon).", "Our DFT code, free-projection AFQMC energy with its PBEsol orbitals, 4 runs (1 k-point): from 17 s (2 atoms, 16 correlated electrons, 52 orbitals, statistical error of 1.1 meV per atom) to 3.0 min (2 atoms, 16 correlated electrons, 184 orbitals, statistical error of 1.8 meV per atom) on 16 vCPUs (Intel Xeon), summing to 5.5 min."]}}